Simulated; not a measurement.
{"formula": "Ce2Sb", "space_group": "I4/mmm", "property": "Mössbauer parameters", "of": {"nucleus": "121Sb"}, "method": {"name": "r²SCAN+rVV10", "program": "dft", "known_error": "In our tests its isomer shifts missed 16 measured ones by 0.5 mm/s on average, and its quadrupole couplings missed 83 measured ones of various elements, three of them Sb's, by 10% in the median."}, "notes": ["The parameters are for atoms at rest. Velocities are for the γ ray of 37.13 keV. The coupling is eQVzz, for the ground level's tabulated quadrupole moment Q of −543 mb (Stone, IAEA, INDC(NDS)-0833, 2021).", "The hyperfine field rests on the calculated magnetic order, leaves out its orbital and dipolar parts, and isn't given as a value. At Sb in Pd₂MnSb it was 15% too large (Phys. Rev. C 13, OSTI 7362589).", "The isomer shift is against InSb, from the density at the nucleus by a straight line that is fitted to the measured shifts of 16 sites. In our tests that line put InSb itself at +0.47 mm/s, and not at zero. How well it ranks similar crystals hasn't been tested.", "Spin–orbit coupling is left out, which can move the gradients at and beside Ce and Sb. In our tests it moved some heavy elements' by next to nothing, and Bi's in Bi₂Se₃ by over half.", "The gradients are those of the magnetic state, whose order, uneven filling of the orbitals or slight distortion can give a site a gradient or an asymmetry that the structure's symmetry forbids.", "The remaining notes are on the crystal's structure and ground state.", "r²SCAN leaves the 4f electron of trivalent Ce at the Fermi level, which can make an insulator a metal. A partly filled 4f shell has several states in r²SCAN, and a calculation can end in one that is up to 0.1 eV per atom above the lowest.", "r²SCAN+rVV10 can give a metal moments that are too large, or that the real one lacks, and can choose the wrong order."], "caution": "The crystal's structure or ground state is in some doubt; see the notes after the results.", "structure": {"cell": {"a": 4.482, "c": 18.111}, "sites": [["Ce", "4c", 0, 0.5, 0], ["Ce", "4e", 0, 0, 0.18], ["Sb", "4e", 0, 0, 0.3637]], "relaxed_in": "r²SCAN+rVV10", "starting_structure": "a measured one from the Crystallography Open Database"}, "values": {"sites": {"Sb": {"isomer_shift_mm_per_s": 1.5, "quadrupole_coupling_mm_per_s": -0.88, "Vzz_1e21_V_per_m2": 2.0, "asymmetry": 0, "Vzz_axis": "along c (towards a neighbouring Ce)", "contact_hyperfine_field_T": null}}}, "ground_state": {"method": "r²SCAN+rVV10", "program": "dft", "energy_above_hull_meV_per_atom": 0, "magnetic_order": "ferrimagnetic"}, "notes_on_the_results": {"notes": ["At Sb the calculation gives a contact hyperfine field of size 2.0 T.", "By Löwdin's projections, Sb's valence shell holds 1.48 s and 3.74 p electrons, of which the p orbital along the axis of Vzz holds 1.24 electrons, and the two across it 1.25 each on average. These counts move charge from anions to cations, so they compare only between sites with like neighbours, and to about 0.03 electron. In our tests an imbalance of under 0.2 electron followed the gradient poorly. In a few test crystals an s electron was worth about −19 mm/s of shift, and a p electron +1.", "The remaining notes are on the crystal's structure and ground state.", "A further run with spin–orbit coupling ended with markedly other moments than the ground state's, which may or may not be the coupling's doing."]}, "run_times": {"this_property": ["r²SCAN+rVV10 single point with electric field gradients, 2 runs (6 atoms, spin-polarised): 72 s (1,125 k-points) and 2.3 min (2,352 k-points) on 16 vCPUs (AMD EPYC).", "r²SCAN+rVV10 single point (6 atoms, 512 k-points, spin-polarised): 3.1 min on 4 vCPUs (AMD EPYC).", "Together these used 68 vCPU-minutes."]}}